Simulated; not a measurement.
{"material": "amorphous Dy₂Si₂O₇ on 3C-SiC", "family": "amorphous insulators on silicon, germanium and other cubic channels", "design": {"channel": "3C-SiC", "host": "Dy", "guest": "Si", "share": 0.5, "nitrogen": 0}, "what": "one periodic stack of amorphous Dy₂Si₂O₇ and 3C-SiC(001), with two interfaces", "formula": "Dy16C60O76Si86", "method": "A stack is periodic, with two abrupt interfaces on 3C-SiC(001), and has no native oxide, interlayer, hydrogen or fixed charge. Both of the channel's faces end in Si. The insulator has just enough extra anions to take the electrons of the faces' cut bonds. The insulator was melted and quenched between the faces by the learned potential PET-MAD, with every mass set to 25 u, under restraints that keep the channel whole, its back bonds free of anions, the anions apart and the film unpolarised. Then r²SCAN relaxed it for up to about eight steps at one k-point, with the channel's inner planes held, and lined up the two sides by the potentials at their atoms. The insulator's edges are medians over 6 cells of the glass alone, which PET-MAD quenched and r²SCAN relaxed. They are from PBE0 with 1/ε∞ of exact exchange, in one snapshot of PET-MAD's zero-point and 300 K vibrations. The channel's edges are HSE06's at r²SCAN's lattice, with the valence edge raised as spin–orbit coupling raises r²SCAN's. The code is our DFT code, but for the channel's lattice and spin–orbit shift and the glass's ε∞, which are VASP's.", "check_against_measurements": {"summary": "This method failed its check, against internal photoemission from one group on 12 channels and photoemission from seven groups on silicon. Between channels, a change in the insulator's conduction edge over the channel's valence edge was 0.68 eV off (root mean square), where 0.5 was allowed and predicting no change gives 0.70. A change of insulator was 0.69 eV off for electrons, against 0.64, and 0.87 for holes, against 0.92. Without silica, both were about twice as far off as predicting no change. Against internal photoemission, the conduction edges of insulators other than silica lay 0.5 eV too low on silicon, on average, and 0.5 eV too high on germanium. Barriers for holes were 0.7 eV too high on average, and Al₂O₃'s and HfO₂'s on silicon 0.9 to 2.3 eV too high. Nine of the alloy channels weren't compared, SiGe among them. The channel's gap, which the barrier for electrons subtracts, is unchecked, as are the density, the permittivity and the bonds.", "properties": {}}, "known_limit": "Where our DFT code holds a lanthanide's 4f shell in the core, it uses pslibrary's PAW files with an added f projector. That projector was set by agreement with VASP, so a repeat in VASP isn't wholly independent.", "caveats": ["The potential feels no long-range field, and it sets where the ions near the interface end up, and so the interface's dipole. Melting eight pairs again in r²SCAN moved their mean barriers by up to 0.7 eV, and the standard errors leave that out.", "A stack has a gap if r²SCAN gives it over 0.3 eV at its one k-point. The others are averaged in, and the mean is unsound if they are the majority.", "The learned potential treated Dy as Y. DFT has Dy with its 4f shell in the core, so the edges leave out any 4f levels.", "By our own rule, a cell is partly crystallised if its cations' strongest Bragg peak is over half a perfect crystal's. Glassy ones have 0.15 to 0.4 of it, and some lie between.", "The hybrid's gaps of these glasses can miss those of real films by about 2 eV either way. Silica's is 9.9 eV against a measured 8.9 (Afanas'ev and Stesmans, 2000)."], "against_photoemission": "This very pair wasn't compared. In the check's SiO₂ on 3C-SiC, the insulator's conduction edge over the channel's valence edge is within 0.1 eV of one group's measured value, and the barrier for holes is 1.09 eV above what follows from that group's gap of the insulator. This design may miss by another amount.", "this_stack": {"electron_barrier_ev": 2.977, "hole_barrier_ev": 2.06, "r2scan_gap_at_one_k_point_ev": 2.374}, "mean_of_all_stacks": {"electron_barrier_ev": 3.267, "hole_barrier_ev": 1.771, "percent_with_a_gap": 100.0}, "partly_crystallised": false, "strongest_bragg_peak_of_the_cations": 0.394, "mean_atom_of_the_channel_faces": {"bonds_to_insulator_anions": 2.05, "bonds_to_insulator_cations": 0.0, "bonds_along_the_face": 0.0, "share_with_under_four_bonds": 0.0}, "largest_force_left_ev_angstrom": 0.115, "quench_ps": 13.8, "structure_from_learned_potential": {"lattice_angstrom": [[8.708, 4.354, 0.0], [-4.354, 8.708, 0.0], [0.0, 0.0, 30.708]], "sites_fractional": [["Si", 0.0275, 0.0013, 0.4328], ["Si", 0.3024, 0.0999, 0.4195], ["Si", 0.2154, 0.402, 0.4207], ["Si", 0.4874, 0.493, 0.42], ["Si", 0.3944, 0.7966, 0.4197], ["Si", 0.6664, 0.8941, 0.426], ["Si", 0.5722, 0.1901, 0.4207], ["Si", 0.9336, 0.3195, 0.4331], ["Si", 0.7626, 0.6005, 0.43], ["Si", 0.1203, 0.6951, 0.4318], ["C", 0.2533, 0.2502, 0.3863], ["C", 0.348, 0.9484, 0.3863], ["C", 0.4462, 0.6465, 0.3865], ["C", 0.5451, 0.3447, 0.3869], ["C", 0.6414, 0.0454, 0.3889], ["C", 0.7407, 0.751, 0.3916], ["C", 0.8514, 0.4549, 0.396], ["C", 0.949, 0.1506, 0.3978], ["C", 0.0485, 0.8463, 0.3955], ["C", 0.153, 0.5531, 0.3899], ["Si", 0.0975, 0.1997, 0.3551], ["Si", 0.1946, 0.8975, 0.3545], ["Si", 0.2971, 0.5999, 0.3527], ["Si", 0.3991, 0.299, 0.3514], ["Si", 0.497, 0.9981, 0.352], ["Si", 0.5979, 0.6994, 0.3533], ["Si", 0.7025, 0.3984, 0.3557], ["Si", 0.7997, 0.0994, 0.3572], ["Si", 0.8978, 0.7996, 0.3574], ["Si", 0.9993, 0.5035, 0.3562], ["C", 0.15, 0.05, 0.319], ["C", 0.45, 0.15, 0.319], ["C", 0.35, 0.45, 0.319], ["C", 0.65, 0.55, 0.319], ["C", 0.55, 0.85, 0.319], ["C", 0.85, 0.95, 0.319], ["C", 0.75, 0.25, 0.319], ["C", 0.05, 0.35, 0.319], ["C", 0.95, 0.65, 0.319], ["C", 0.25, 0.75, 0.319], ["Si", 0.0, 0.0, 0.2836], ["Si", 0.3, 0.1, 0.2836], ["Si", 0.2, 0.4, 0.2836], ["Si", 0.5, 0.5, 0.2836], ["Si", 0.4, 0.8, 0.2836], ["Si", 0.7, 0.9, 0.2836], ["Si", 0.6, 0.2, 0.2836], ["Si", 0.9, 0.3, 0.2836], ["Si", 0.8, 0.6, 0.2836], ["Si", 0.1, 0.7, 0.2836], ["C", 0.25, 0.25, 0.2481], ["C", 0.35, 0.95, 0.2481], ["C", 0.45, 0.65, 0.2481], ["C", 0.55, 0.35, 0.2481], ["C", 0.65, 0.05, 0.2481], ["C", 0.75, 0.75, 0.2481], ["C", 0.85, 0.45, 0.2481], ["C", 0.95, 0.15, 0.2481], ["C", 0.05, 0.85, 0.2481], ["C", 0.15, 0.55, 0.2481], ["Si", 0.1, 0.2, 0.2127], ["Si", 0.2, 0.9, 0.2127], ["Si", 0.3, 0.6, 0.2127], ["Si", 0.4, 0.3, 0.2127], ["Si", 0.5, 1.0, 0.2127], ["Si", 0.6, 0.7, 0.2127], ["Si", 0.7, 0.4, 0.2127], ["Si", 0.8, 0.1, 0.2127], ["Si", 0.9, 0.8, 0.2127], ["Si", 1.0, 0.5, 0.2127], ["C", 0.15, 0.05, 0.1772], ["C", 0.45, 0.15, 0.1772], ["C", 0.35, 0.45, 0.1772], ["C", 0.65, 0.55, 0.1772], ["C", 0.55, 0.85, 0.1772], ["C", 0.85, 0.95, 0.1772], ["C", 0.75, 0.25, 0.1772], ["C", 0.05, 0.35, 0.1772], ["C", 0.95, 0.65, 0.1772], ["C", 0.25, 0.75, 0.1772], ["Si", 0.0, 0.0, 0.1418], ["Si", 0.3, 0.1, 0.1418], ["Si", 0.2, 0.4, 0.1418], ["Si", 0.5, 0.5, 0.1418], ["Si", 0.4, 0.8, 0.1418], ["Si", 0.7, 0.9, 0.1418], ["Si", 0.6, 0.2, 0.1418], ["Si", 0.9, 0.3, 0.1418], ["Si", 0.8, 0.6, 0.1418], ["Si", 0.1, 0.7, 0.1418], ["C", 0.25, 0.25, 0.1063], ["C", 0.35, 0.95, 0.1063], ["C", 0.45, 0.65, 0.1063], ["C", 0.55, 0.35, 0.1063], ["C", 0.65, 0.05, 0.1063], ["C", 0.75, 0.75, 0.1063], ["C", 0.85, 0.45, 0.1063], ["C", 0.95, 0.15, 0.1063], ["C", 0.05, 0.85, 0.1063], ["C", 0.15, 0.55, 0.1063], ["Si", 0.1039, 0.1999, 0.0687], ["Si", 0.1987, 0.9038, 0.0705], ["Si", 0.2997, 0.5988, 0.0732], ["Si", 0.3972, 0.2993, 0.0698], ["Si", 0.5043, 0.002, 0.0696], ["Si", 0.602, 0.7022, 0.0722], ["Si", 0.6977, 0.4004, 0.0728], ["Si", 0.7991, 0.1001, 0.0694], ["Si", 0.8993, 0.8054, 0.0715], ["Si", 0.0023, 0.4978, 0.0726], ["C", 0.152, 0.0512, 0.0307], ["C", 0.4531, 0.151, 0.0329], ["C", 0.3445, 0.4554, 0.0363], ["C", 0.6484, 0.55, 0.0384], ["C", 0.5605, 0.8494, 0.0345], ["C", 0.8564, 0.9529, 0.0316], ["C", 0.7452, 0.2563, 0.0357], ["C", 0.0578, 0.3551, 0.0337], ["C", 0.946, 0.6487, 0.04], ["C", 0.2525, 0.7472, 0.0388], ["Si", 0.0023, 0.0171, 0.9905], ["Si", 0.314, 0.0749, 0.9959], ["Si", 0.2031, 0.4282, 0.9941], ["Si", 0.4938, 0.5133, 0.0046], ["Si", 0.4057, 0.7898, 0.0043], ["Si", 0.7179, 0.8796, 0.9969], ["Si", 0.5932, 0.2289, 0.9974], ["Si", 0.8986, 0.3121, 0.0053], ["Si", 0.8006, 0.5896, 0.0058], ["Si", 0.0976, 0.698, 0.0091], ["O", 0.7556, 0.7205, 0.9762], ["O", 0.2528, 0.2543, 0.8606], ["Dy", 0.3569, 0.2187, 0.7992], ["O", 0.809, 0.1227, 0.5299], ["O", 0.0147, 0.4779, 0.5701], ["O", 0.015, 0.9508, 0.796], ["Si", 0.4585, 0.9402, 0.8404], ["O", 0.7992, 0.6124, 0.7478], ["Si", 0.6611, 0.4075, 0.5852], ["O", 0.2574, 0.5412, 0.6085], ["O", 0.7741, 0.3037, 0.6093], ["O", 0.67, 0.3161, 0.8769], ["O", 0.5678, 0.3288, 0.6904], ["Si", 0.2752, 0.0506, 0.6981], ["O", 0.5814, 0.2106, 0.7776], ["O", 0.8631, 0.0961, 0.6799], ["O", 0.0567, 0.6402, 0.476], ["O", 0.9499, 0.7619, 0.9023], ["O", 0.1097, 0.0323, 0.6854], ["O", 0.1185, 0.5708, 0.9761], ["O", 0.2958, 0.1504, 0.9518], ["O", 0.2389, 0.1032, 0.7485], ["O", 0.5411, 0.3814, 0.9766], ["Si", 0.8612, 0.941, 0.8145], ["Dy", 0.5383, 0.8093, 0.694], ["O", 0.879, 0.3409, 0.7399], ["O", 0.61, 0.0174, 0.7158], ["O", 0.1605, 0.5021, 0.8633], ["O", 0.3075, 0.8834, 0.827], ["O", 0.1216, 0.3265, 0.6301], ["Si", 0.3242, 0.6987, 0.6127], ["O", 0.6591, 0.3516, 0.5342], ["O", 0.9977, 0.0479, 0.6041], ["Dy", 0.809, 0.1645, 0.9076], ["O", 0.9475, 0.5752, 0.8177], ["O", 0.7468, 0.5721, 0.8956], ["O", 0.0819, 0.7211, 0.7198], ["O", 0.5426, 0.943, 0.7929], ["O", 0.0209, 0.5768, 0.6515], ["Dy", 0.3257, 0.662, 0.8609], ["O", 0.6204, 0.5276, 0.4483], ["O", 0.3639, 0.1461, 0.6672], ["O", 0.9765, 0.962, 0.4828], ["O", 0.1755, 0.059, 0.4501], ["Si", 0.3567, 0.5408, 0.7531], ["O", 0.7089, 0.5684, 0.5804], ["Si", 0.6403, 0.4755, 0.868], ["Si", 0.1003, 0.4832, 0.615], ["Si", 0.0732, 0.8481, 0.9239], ["O", 0.3524, 0.4466, 0.4484], ["O", 0.9306, 0.1788, 0.9753], ["O", 0.6771, 0.2226, 0.4585], ["O", 0.2678, 0.3979, 0.9483], ["O", 0.4234, 0.4216, 0.7831], ["O", 0.1979, 0.7761, 0.6386], ["Dy", 0.9156, 0.6414, 0.5298], ["O", 0.8819, 0.3351, 0.4855], ["O", 0.5175, 0.8154, 0.8701], ["O", 0.7284, 0.9493, 0.9496], ["O", 0.2539, 0.4707, 0.717], ["Dy", 0.6493, 0.4172, 0.747], ["O", 0.7281, 0.9594, 0.4695], ["O", 0.6167, 0.1682, 0.95], ["O", 0.8103, 0.8484, 0.5459], ["O", 0.0903, 0.3497, 0.45], ["O", 0.2124, 0.7837, 0.9083], ["Dy", 0.6437, 0.1454, 0.6557], ["O", 0.36, 0.9219, 0.9774], ["Dy", 0.9665, 0.2453, 0.5803], ["O", 0.6747, 0.533, 0.8174], ["O", 0.4801, 0.5012, 0.8792], ["Dy", 0.9742, 0.5357, 0.9005], ["Dy", 0.4226, 0.2715, 0.9103], ["O", 0.5258, 0.8366, 0.4487], ["Si", 0.8325, 0.9641, 0.5094], ["O", 0.8534, 0.4532, 0.9761], ["Dy", 0.1992, 0.852, 0.7669], ["Si", 0.1191, 0.3437, 0.8487], ["Si", 0.6266, 0.059, 0.7656], ["Dy", 0.0291, 0.5065, 0.7511], ["O", 0.9429, 0.8394, 0.6566], ["O", 0.0548, 0.8292, 0.9793], ["O", 0.7856, 0.7895, 0.8169], ["Si", 0.0645, 0.7308, 0.6678], ["O", 0.4617, 0.0954, 0.8572], ["O", 0.8186, 0.9957, 0.862], ["O", 0.4354, 0.1443, 0.448], ["O", 0.8004, 0.6707, 0.4748], ["O", 0.7916, 0.0433, 0.7776], ["Dy", 0.9822, 0.1539, 0.745], ["Si", 0.7459, 0.2577, 0.5033], ["O", 0.0274, 0.0076, 0.9343], ["O", 0.3809, 0.7671, 0.5694], ["Si", 0.8033, 0.6306, 0.7997], ["O", 0.4519, 0.6518, 0.9767], ["O", 0.2635, 0.639, 0.7852], ["Si", 0.9735, 0.0044, 0.6531], ["O", 0.2662, 0.7577, 0.4498], ["O", 0.3368, 0.8984, 0.7084], ["O", 0.4627, 0.6747, 0.6417], ["O", 0.9795, 0.3136, 0.8778], ["Dy", 0.7238, 0.8003, 0.8974], ["O", 0.4907, 0.6172, 0.7326], ["Dy", 0.6011, 0.7739, 0.5831], ["O", 0.5154, 0.365, 0.6047], ["O", 0.6141, 0.9217, 0.634], ["O", 0.1045, 0.3198, 0.7955], ["Dy", 0.3719, 0.3735, 0.6573]]}, "structure_after_r2scan": {"lattice_angstrom": [[8.708, 4.354, 0.0], [-4.354, 8.708, 0.0], [0.0, 0.0, 30.708]], "sites_fractional": [["Si", 0.0278, 0.0011, 0.432], ["Si", 0.3029, 0.0999, 0.419], ["Si", 0.2153, 0.4023, 0.42], ["Si", 0.4872, 0.4933, 0.4198], ["Si", 0.3954, 0.797, 0.419], ["Si", 0.6679, 0.8938, 0.4257], ["Si", 0.5734, 0.1904, 0.421], ["Si", 0.9328, 0.3172, 0.4323], ["Si", 0.764, 0.5991, 0.4302], ["Si", 0.1216, 0.6958, 0.4308], ["C", 0.2536, 0.2502, 0.3859], ["C", 0.3487, 0.9488, 0.3859], ["C", 0.4467, 0.6465, 0.3862], ["C", 0.5455, 0.3443, 0.3871], ["C", 0.6428, 0.0458, 0.3891], ["C", 0.7424, 0.7505, 0.392], ["C", 0.8507, 0.4536, 0.3959], ["C", 0.9488, 0.1498, 0.3975], ["C", 0.0489, 0.8465, 0.395], ["C", 0.1534, 0.5534, 0.3893], ["Si", 0.0977, 0.1997, 0.3552], ["Si", 0.1952, 0.8977, 0.3545], ["Si", 0.2976, 0.6002, 0.3526], ["Si", 0.3997, 0.2989, 0.3515], ["Si", 0.498, 0.9985, 0.3522], ["Si", 0.5987, 0.6994, 0.3536], ["Si", 0.7023, 0.3984, 0.3559], ["Si", 0.8, 0.0994, 0.3572], ["Si", 0.8982, 0.7994, 0.3575], ["Si", 0.9993, 0.503, 0.3563], ["C", 0.15, 0.05, 0.319], ["C", 0.45, 0.15, 0.319], ["C", 0.35, 0.45, 0.319], ["C", 0.65, 0.55, 0.319], ["C", 0.55, 0.85, 0.319], ["C", 0.85, 0.95, 0.319], ["C", 0.75, 0.25, 0.319], ["C", 0.05, 0.35, 0.319], ["C", 0.95, 0.65, 0.319], ["C", 0.25, 0.75, 0.319], ["Si", 0.0, 0.0, 0.2836], ["Si", 0.3, 0.1, 0.2836], ["Si", 0.2, 0.4, 0.2836], ["Si", 0.5, 0.5, 0.2836], ["Si", 0.4, 0.8, 0.2836], ["Si", 0.7, 0.9, 0.2836], ["Si", 0.6, 0.2, 0.2836], ["Si", 0.9, 0.3, 0.2836], ["Si", 0.8, 0.6, 0.2836], ["Si", 0.1, 0.7, 0.2836], ["C", 0.25, 0.25, 0.2481], ["C", 0.35, 0.95, 0.2481], ["C", 0.45, 0.65, 0.2481], ["C", 0.55, 0.35, 0.2481], ["C", 0.65, 0.05, 0.2481], ["C", 0.75, 0.75, 0.2481], ["C", 0.85, 0.45, 0.2481], ["C", 0.95, 0.15, 0.2481], ["C", 0.05, 0.85, 0.2481], ["C", 0.15, 0.55, 0.2481], ["Si", 0.1, 0.2, 0.2127], ["Si", 0.2, 0.9, 0.2127], ["Si", 0.3, 0.6, 0.2127], ["Si", 0.4, 0.3, 0.2127], ["Si", 0.5, 1.0, 0.2127], ["Si", 0.6, 0.7, 0.2127], ["Si", 0.7, 0.4, 0.2127], ["Si", 0.8, 0.1, 0.2127], ["Si", 0.9, 0.8, 0.2127], ["Si", 1.0, 0.5, 0.2127], ["C", 0.15, 0.05, 0.1772], ["C", 0.45, 0.15, 0.1772], ["C", 0.35, 0.45, 0.1772], ["C", 0.65, 0.55, 0.1772], ["C", 0.55, 0.85, 0.1772], ["C", 0.85, 0.95, 0.1772], ["C", 0.75, 0.25, 0.1772], ["C", 0.05, 0.35, 0.1772], ["C", 0.95, 0.65, 0.1772], ["C", 0.25, 0.75, 0.1772], ["Si", 0.0, 0.0, 0.1418], ["Si", 0.3, 0.1, 0.1418], ["Si", 0.2, 0.4, 0.1418], ["Si", 0.5, 0.5, 0.1418], ["Si", 0.4, 0.8, 0.1418], ["Si", 0.7, 0.9, 0.1418], ["Si", 0.6, 0.2, 0.1418], ["Si", 0.9, 0.3, 0.1418], ["Si", 0.8, 0.6, 0.1418], ["Si", 0.1, 0.7, 0.1418], ["C", 0.25, 0.25, 0.1063], ["C", 0.35, 0.95, 0.1063], ["C", 0.45, 0.65, 0.1063], ["C", 0.55, 0.35, 0.1063], ["C", 0.65, 0.05, 0.1063], ["C", 0.75, 0.75, 0.1063], ["C", 0.85, 0.45, 0.1063], ["C", 0.95, 0.15, 0.1063], ["C", 0.05, 0.85, 0.1063], ["C", 0.15, 0.55, 0.1063], ["Si", 0.1039, 0.1995, 0.0687], ["Si", 0.1988, 0.9033, 0.0703], ["Si", 0.2997, 0.5985, 0.0731], ["Si", 0.3978, 0.2991, 0.0697], ["Si", 0.5042, 0.0015, 0.0695], ["Si", 0.6026, 0.7019, 0.0719], ["Si", 0.6978, 0.4001, 0.0726], ["Si", 0.7995, 0.0997, 0.0693], ["Si", 0.8996, 0.8046, 0.0713], ["Si", 0.0026, 0.4978, 0.0724], ["C", 0.1524, 0.0507, 0.0307], ["C", 0.4536, 0.1506, 0.0329], ["C", 0.3452, 0.4551, 0.0362], ["C", 0.6493, 0.5496, 0.0381], ["C", 0.5607, 0.8491, 0.0343], ["C", 0.8567, 0.9525, 0.0315], ["C", 0.7461, 0.2559, 0.0357], ["C", 0.0583, 0.3545, 0.0337], ["C", 0.9466, 0.6484, 0.0397], ["C", 0.2526, 0.7466, 0.0387], ["Si", 0.0038, 0.0162, 0.9907], ["Si", 0.3139, 0.0752, 0.996], ["Si", 0.2046, 0.4268, 0.994], ["Si", 0.4945, 0.5126, 0.0044], ["Si", 0.4054, 0.7895, 0.0042], ["Si", 0.718, 0.8799, 0.9968], ["Si", 0.5944, 0.2274, 0.9977], ["Si", 0.8993, 0.3113, 0.0052], ["Si", 0.8014, 0.5895, 0.0053], ["Si", 0.0986, 0.6965, 0.0088], ["O", 0.7569, 0.7207, 0.9756], ["O", 0.2601, 0.2467, 0.8613], ["Dy", 0.3669, 0.2123, 0.8003], ["O", 0.8099, 0.117, 0.5304], ["O", 0.0273, 0.4715, 0.5691], ["O", 0.0244, 0.9441, 0.7968], ["Si", 0.4667, 0.9345, 0.8411], ["O", 0.8109, 0.6046, 0.7499], ["Si", 0.6721, 0.4015, 0.5867], ["O", 0.2689, 0.5352, 0.6098], ["O", 0.7873, 0.2975, 0.6093], ["O", 0.6773, 0.3129, 0.877], ["O", 0.5759, 0.3234, 0.6923], ["Si", 0.2844, 0.0469, 0.6994], ["O", 0.5923, 0.2061, 0.779], ["O", 0.8721, 0.091, 0.6811], ["O", 0.0588, 0.6413, 0.4751], ["O", 0.9575, 0.7594, 0.9014], ["O", 0.1191, 0.0281, 0.6864], ["O", 0.1202, 0.5696, 0.9756], ["O", 0.2942, 0.1498, 0.9518], ["O", 0.2479, 0.0998, 0.7495], ["O", 0.5411, 0.3795, 0.9767], ["Si", 0.8704, 0.9359, 0.8153], ["Dy", 0.5477, 0.8055, 0.6956], ["O", 0.8889, 0.3352, 0.7406], ["O", 0.6182, 0.0156, 0.7165], ["O", 0.1683, 0.4953, 0.8637], ["O", 0.3165, 0.8773, 0.8273], ["O", 0.1302, 0.3208, 0.6297], ["Si", 0.3354, 0.6922, 0.6144], ["O", 0.6671, 0.3497, 0.5353], ["O", 0.0065, 0.0447, 0.6052], ["Dy", 0.8125, 0.1605, 0.9084], ["O", 0.9529, 0.5686, 0.8206], ["O", 0.7543, 0.569, 0.8964], ["O", 0.0914, 0.7113, 0.7206], ["O", 0.5505, 0.9388, 0.7934], ["O", 0.0295, 0.5738, 0.6497], ["Dy", 0.3322, 0.6569, 0.8617], ["O", 0.6197, 0.5294, 0.4478], ["O", 0.3722, 0.1419, 0.6682], ["O", 0.9775, 0.9617, 0.4821], ["O", 0.1756, 0.059, 0.4492], ["Si", 0.3658, 0.5345, 0.7546], ["O", 0.7173, 0.5627, 0.5826], ["Si", 0.6467, 0.4726, 0.8695], ["Si", 0.1106, 0.4774, 0.6146], ["Si", 0.0785, 0.8472, 0.9238], ["O", 0.3517, 0.4471, 0.4476], ["O", 0.9319, 0.1775, 0.9752], ["O", 0.6767, 0.2216, 0.4595], ["O", 0.2683, 0.3963, 0.948], ["O", 0.4331, 0.4156, 0.7846], ["O", 0.2108, 0.7703, 0.6407], ["Dy", 0.9247, 0.638, 0.5298], ["O", 0.8857, 0.3269, 0.4852], ["O", 0.5262, 0.8098, 0.8706], ["O", 0.7304, 0.9497, 0.9494], ["O", 0.2633, 0.4639, 0.7185], ["Dy", 0.659, 0.4113, 0.7487], ["O", 0.7291, 0.9537, 0.4702], ["O", 0.6183, 0.1669, 0.9502], ["O", 0.8181, 0.8435, 0.5459], ["O", 0.0888, 0.3516, 0.4487], ["O", 0.2177, 0.7816, 0.9083], ["Dy", 0.6524, 0.1421, 0.6564], ["O", 0.3599, 0.9219, 0.9775], ["Dy", 0.9782, 0.24, 0.5796], ["O", 0.6795, 0.5304, 0.8188], ["O", 0.4863, 0.4974, 0.8808], ["Dy", 0.9831, 0.5326, 0.9015], ["Dy", 0.4264, 0.2687, 0.9114], ["O", 0.5263, 0.8375, 0.4478], ["Si", 0.8355, 0.96, 0.5094], ["O", 0.8547, 0.4521, 0.976], ["Dy", 0.2077, 0.8454, 0.7673], ["Si", 0.1262, 0.3365, 0.8501], ["Si", 0.6361, 0.0546, 0.7665], ["Dy", 0.0373, 0.4996, 0.7543], ["O", 0.9548, 0.835, 0.6575], ["O", 0.0567, 0.8271, 0.9787], ["O", 0.7934, 0.7853, 0.8176], ["Si", 0.0744, 0.7239, 0.6687], ["O", 0.4706, 0.0895, 0.8582], ["O", 0.8267, 0.9925, 0.8623], ["O", 0.4354, 0.1443, 0.4474], ["O", 0.8034, 0.6617, 0.476], ["O", 0.8015, 0.0364, 0.7777], ["Dy", 0.9919, 0.1475, 0.7456], ["Si", 0.7493, 0.2532, 0.5039], ["O", 0.0295, 0.0063, 0.9342], ["O", 0.3914, 0.7613, 0.571], ["Si", 0.8101, 0.6252, 0.8017], ["O", 0.4521, 0.6514, 0.9767], ["O", 0.271, 0.6327, 0.7866], ["Si", 0.983, 0.0002, 0.6542], ["O", 0.2673, 0.7577, 0.4486], ["O", 0.3466, 0.8945, 0.7098], ["O", 0.4744, 0.6688, 0.6432], ["O", 0.9864, 0.3087, 0.8791], ["Dy", 0.7319, 0.7972, 0.8983], ["O", 0.4989, 0.6119, 0.7339], ["Dy", 0.6105, 0.7681, 0.5848], ["O", 0.5286, 0.3537, 0.607], ["O", 0.622, 0.9168, 0.6353], ["O", 0.1113, 0.3133, 0.7969], ["Dy", 0.3812, 0.368, 0.6592]]}, "definitions": "The barrier for holes is the channel's valence edge less the insulator's, and that for electrons is the insulator's conduction edge less the channel's. By our own rule, the glass's valence edge passes over one filled level for every 20 anions, which in oxides usually puts it 0.2 to 0.7 eV under the highest, and with nitrogen can put it further. Its conduction edge passes over up to as many empty levels that are spread over fewer than ten atoms.", "run_times": ["r²SCAN and HSE06 on the channel's crystal in our DFT code (8 atoms): 9 s on 16 vCPUs (AMD EPYC).", "melt, quench and vibrations of the glass with PET-MAD, 6 runs (110 atoms): 1,764 to 3,794 s each on 4 vCPUs (AMD EPYC).", "r²SCAN relaxation of the glass in our DFT code, 6 runs (110 atoms): 126 to 556 s each on 16 vCPUs (AMD EPYC, Intel Xeon).", "levels of the glass in our DFT code, once with HSE06 and twice with dielectric-dependent PBE0, 6 runs (110 atoms): 210 to 660 s each on 16 vCPUs (AMD EPYC, Intel Xeon).", "melt and quench of the insulator on the channel with PET-MAD, 10 runs (238 atoms): 694 to 1,422 s each on 16 vCPUs (AMD EPYC, Intel Xeon).", "r²SCAN relaxation of the stack in our DFT code, 10 runs (238 atoms): 95 to 222 s each on 16 vCPUs (AMD EPYC, Intel Xeon)."]}